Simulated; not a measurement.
{"formula": "Rb2CuScBr6", "space_group": "Fm-3m", "property": "spin–orbit splittings at the band edges", "method": {"name": "r²SCAN with spin–orbit coupling", "program": "dft", "known_error": "In our tests on 11 semiconductors with no atom heavier than tellurium, r²SCAN's split-off energies were typically 5% under the measured ones (in Carrier and Wei, arXiv:cond-mat/0403409), while its gaps are usually too narrow, and its spin splittings have had only one test against measurement (Sakano et al., arXiv:1205.3005)."}, "notes": ["The bands, and so the gap, were made self-consistent with spin–orbit coupling, with no atom moved.", "The crystal has an inversion, which with time reversal keeps every level twofold, so no band's spins are split.", "The remaining notes are on the crystal's structure and ground state.", "r²SCAN binds monovalent Cu in halides too weakly against divalent Cu and the metal, by 0.3 to 0.5 eV for each Cu atom in our tests against measurement. So it makes the real CuCl, CuBr and CuI unstable, and halides with less Cu too stable.", "r²SCAN+rVV10 puts Cu's and Ag's filled d levels too high, so such a compound's gap is typically 1 to 2 eV too narrow, and can close."], "values": {"r²SCAN_gap_without_the_coupling_eV": 2.03, "r²SCAN_gap_with_the_coupling_eV": 2.0, "valence_top_at": "L", "conduction_bottom_at": "Γ", "valence_spin_splitting_meV": 0, "valence_spin_splitting_coefficient_α_eV_Å": 0, "conduction_split_off_energy_eV": 0.034, "conduction_spin_splitting_meV": 0, "conduction_spin_splitting_coefficient_α_eV_Å": 0}, "structure": {"cell": {"a": 10.541}, "sites": [["Rb", "8c", 0.25, 0.25, 0.25], ["Cu", "4a", 0, 0, 0], ["Sc", "4b", 0.5, 0.5, 0.5], ["Br", "24e", 0.2495, 0, 0]], "relaxed_in": "r²SCAN+rVV10", "starting_structure": "a calculated one from the Open Quantum Materials Database"}, "ground_state": {"method": "r²SCAN+rVV10", "program": "dft", "energy_above_hull_meV_per_atom": 36, "magnetic_order": "none"}, "notes_on_the_results": {"notes": ["Without the coupling, the conduction edge at Γ is a threefold level. With it, the edge there is fourfold, counting spins, and a twofold level lies 34 meV higher, which is the split-off energy.", "Without the coupling, the valence edge isn't a threefold level that lies clear of the other bands, so it gets no split-off energy."]}, "run_times": {"this_property": ["r²SCAN single point, 2 runs (10 atoms): 7 s (3×3×3 k-mesh) and 10 s (5×5×5 k-mesh) on 4 vCPUs (Intel Xeon).", "r²SCAN single point with band energies, 2 runs (10 atoms, 3×3×3 k-mesh): 4 s (bands at 5 k-points) and 12 s (bands at 21 k-points) on 4 vCPUs (Intel Xeon).", "r²SCAN+SOC single point with band energies (10 atoms, 3×3×3 k-mesh, with a search for the band edges over many further k-points): 5 s on 16 vCPUs (Intel Xeon).", "Together these used 3.5 vCPU-minutes."]}}